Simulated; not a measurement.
{"material": "amorphous Zr₀.₆Nb₀.₄O₂.₂ on 4H-SiC", "family": "amorphous insulators on GaN and silicon carbide", "design": {"channel": "4H-SiC", "host": "Zr", "guest": "Nb", "share": 0.4, "nitrogen": 0}, "what": "one periodic stack of amorphous Zr₀.₆Nb₀.₄O₂.₂ and 4H-SiC(0001), with two interfaces", "formula": "Nb12Zr18C120H24O78Si120", "method": "Quenched from the melt with the learned potential PET-MAD, and partly relaxed in r²SCAN with the channel's inner planes held. The barriers use this stack's line-up, HSE06 edges for the channel, and dielectric-dependent PBE0 edges for the vibrating glass. The channel is two mirrored halves, whose backs are capped with hydrogen and face each other across a gap.", "check_against_measurements": {"summary": "Barriers for holes were compared with 18 photoemission values from three groups, mostly of simple oxides on GaN. A change of insulator within one group's values was 0.63 eV off, against 1.03 eV for predicting no change, but among the metal oxides alone it was hardly better than predicting no change. Barriers for electrons failed the same check (1.6 eV off, no better than no change), and oxynitrides, the interface's own dipole and the other properties are unchecked.", "properties": {"barrier for holes": {"bar": "missed, with an error in a change of 0.63 eV, where 0.5 was allowed and predicting no change gives 1.03", "least_change_taken_as_resolved": "0.65 eV"}}, "failed": {"barrier for electrons": "an error in a change of 1.63 eV, against a bar of 0.50 and 1.60 for predicting no change"}}, "known_limit": "Against 12 measured cases on GaN and SiC, ten of this method's conduction edges were within about 0.8 eV, as often high as low. MgO's was about 3 eV too low, and that of an oxide of Al and Ti 1.5 eV too high. So a change in the barrier for electrons between insulators was no better than predicting none.", "caveats": ["By our own rule, a cell is partly crystallised if its cations' strongest Bragg peak is over half a perfect crystal's. Glassy ones have 0.15 to 0.4 of it, and some lie between.", "The hybrid's gaps of these glasses can miss those of real films by about 2 eV either way. Silica's is 9.9 eV against a measured 8.9 (Afanas'ev and Stesmans, 2000), and MgO's barriers on GaN are 2.3 eV for holes and 0.1 for electrons, against a measured 1.2 and 2.8 (Supardan and colleagues, 2019)."], "quench_ps": 13.8, "partly_crystallised": false, "strongest_bragg_peak_of_the_cations": 0.383, "barriers_ev": {"electrons": 0.061, "holes": 2.056}, "r2scan_gap_at_one_k_point_ev": 2.301, "largest_force_left_ev_angstrom": 0.199, "structure_from_learned_potential": {"lattice_angstrom": [[9.228, 5.328, 0.0], [-9.228, 5.328, 0.0], [0.0, 0.0, 45.714]], "sites_fractional": [["Si", 0.9977, 0.4973, 0.5999], ["Si", 0.1681, 0.833, 0.602], ["Si", 0.0019, 0.0009, 0.5986], ["Si", 0.1673, 0.3332, 0.5986], ["Si", 0.3379, 0.667, 0.5994], ["Si", 0.3313, 0.1656, 0.5995], ["Si", 0.4982, 0.496, 0.6001], ["Si", 0.6677, 0.833, 0.599], ["Si", 0.5023, 0.9999, 0.5986], ["Si", 0.6661, 0.3335, 0.5999], ["Si", 0.8338, 0.6658, 0.5998], ["Si", 0.8366, 0.1683, 0.5995], ["C", 0.1676, 0.666, 0.5874], ["C", 0.3335, 0.9992, 0.5867], ["C", 0.1675, 0.1672, 0.585], ["C", 0.3341, 0.4995, 0.5855], ["C", 0.5014, 0.8334, 0.585], ["C", 0.4992, 0.3311, 0.5858], ["C", 0.6658, 0.6648, 0.5864], ["C", 0.8341, 0.9999, 0.5859], ["C", 0.6684, 0.1677, 0.5862], ["C", 0.833, 0.4988, 0.5857], ["C", 0.002, 0.833, 0.5865], ["C", 0.0016, 0.3342, 0.5853], ["Si", 0.1666, 0.6666, 0.5452], ["Si", 0.3329, 0.9996, 0.5449], ["Si", 0.1669, 0.1669, 0.5441], ["Si", 0.3335, 0.4999, 0.5444], ["Si", 0.5001, 0.8332, 0.5441], ["Si", 0.4998, 0.333, 0.5446], ["Si", 0.6663, 0.6661, 0.5448], ["Si", 0.8334, 0.0, 0.5445], ["Si", 0.6671, 0.1671, 0.5446], ["Si", 0.8332, 0.4996, 0.5446], ["Si", 0.0006, 0.8331, 0.5449], ["Si", 0.0002, 0.3337, 0.5443], ["C", 0.1667, 0.5, 0.5307], ["C", 0.3333, 0.8333, 0.5307], ["C", 0.1667, 1.0, 0.5307], ["C", 0.3333, 0.3333, 0.5307], ["C", 0.5, 0.6667, 0.5307], ["C", 0.5, 0.1667, 0.5307], ["C", 0.6667, 0.5, 0.5307], ["C", 0.8333, 0.8333, 0.5307], ["C", 0.6667, 1.0, 0.5307], ["C", 0.8333, 0.3333, 0.5307], ["C", 0.0, 0.6667, 0.5307], ["C", 0.0, 0.1667, 0.5307], ["Si", 0.1667, 0.5, 0.4893], ["Si", 0.3333, 0.8333, 0.4893], ["Si", 0.1667, 1.0, 0.4893], ["Si", 0.3333, 0.3333, 0.4893], ["Si", 0.5, 0.6667, 0.4893], ["Si", 0.5, 0.1667, 0.4893], ["Si", 0.6667, 0.5, 0.4893], ["Si", 0.8333, 0.8333, 0.4893], ["Si", 0.6667, 1.0, 0.4893], ["Si", 0.8333, 0.3333, 0.4893], ["Si", 0.0, 0.6667, 0.4893], ["Si", 0.0, 0.1667, 0.4893], ["C", 0.1667, 0.6667, 0.4755], ["C", 0.3333, 0.0, 0.4755], ["C", 0.1667, 0.1667, 0.4755], ["C", 0.3333, 0.5, 0.4755], ["C", 0.5, 0.8333, 0.4755], ["C", 0.5, 0.3333, 0.4755], ["C", 0.6667, 0.6667, 0.4755], ["C", 0.8333, 0.0, 0.4755], ["C", 0.6667, 0.1667, 0.4755], ["C", 0.8333, 0.5, 0.4755], ["C", 0.0, 0.8333, 0.4755], ["C", 0.0, 0.3333, 0.4755], ["Si", 0.1667, 0.6667, 0.4342], ["Si", 0.3333, 0.0, 0.4342], ["Si", 0.1667, 0.1667, 0.4342], ["Si", 0.3333, 0.5, 0.4342], ["Si", 0.5, 0.8333, 0.4342], ["Si", 0.5, 0.3333, 0.4342], ["Si", 0.6667, 0.6667, 0.4342], ["Si", 0.8333, 0.0, 0.4342], ["Si", 0.6667, 0.1667, 0.4342], ["Si", 0.8333, 0.5, 0.4342], ["Si", 0.0, 0.8333, 0.4342], ["Si", 0.0, 0.3333, 0.4342], ["C", 1.0, 0.5, 0.4206], ["C", 0.1667, 0.8333, 0.4206], ["C", 0.0, 0.0, 0.4206], ["C", 0.1667, 0.3333, 0.4206], ["C", 0.3333, 0.6667, 0.4206], ["C", 0.3333, 0.1667, 0.4206], ["C", 0.5, 0.5, 0.4206], ["C", 0.6667, 0.8333, 0.4206], ["C", 0.5, 1.0, 0.4206], ["C", 0.6667, 0.3333, 0.4206], ["C", 0.8333, 0.6667, 0.4206], ["C", 0.8333, 0.1667, 0.4206], ["Si", 1.0, 0.5, 0.3792], ["Si", 0.1667, 0.8333, 0.3792], ["Si", 0.0, 0.0, 0.3792], ["Si", 0.1667, 0.3333, 0.3792], ["Si", 0.3333, 0.6667, 0.3792], ["Si", 0.3333, 0.1667, 0.3792], ["Si", 0.5, 0.5, 0.3792], ["Si", 0.6667, 0.8333, 0.3792], ["Si", 0.5, 1.0, 0.3792], ["Si", 0.6667, 0.3333, 0.3792], ["Si", 0.8333, 0.6667, 0.3792], ["Si", 0.8333, 0.1667, 0.3792], ["C", 0.1667, 0.6667, 0.3654], ["C", 0.3333, 0.0, 0.3654], ["C", 0.1667, 0.1667, 0.3654], ["C", 0.3333, 0.5, 0.3654], ["C", 0.5, 0.8333, 0.3654], ["C", 0.5, 0.3333, 0.3654], ["C", 0.6667, 0.6667, 0.3654], ["C", 0.8333, 0.0, 0.3654], ["C", 0.6667, 0.1667, 0.3654], ["C", 0.8333, 0.5, 0.3654], ["C", 0.0, 0.8333, 0.3654], ["C", 0.0, 0.3333, 0.3654], ["H", 0.1667, 0.6667, 0.342], ["H", 0.3333, 0.0, 0.342], ["H", 0.1667, 0.1667, 0.342], ["H", 0.3333, 0.5, 0.342], ["H", 0.5, 0.8333, 0.342], ["H", 0.5, 0.3333, 0.342], ["H", 0.6667, 0.6667, 0.342], ["H", 0.8333, 0.0, 0.342], ["H", 0.6667, 0.1667, 0.342], ["H", 0.8333, 0.5, 0.342], ["H", 0.0, 0.8333, 0.342], ["H", 0.0, 0.3333, 0.342], ["Si", 0.998, 0.5051, 0.9994], ["Si", 0.1682, 0.8377, 0.0004], ["Si", 0.9988, 0.0041, 0.0001], ["Si", 0.1665, 0.3365, 0.0022], ["Si", 0.3338, 0.6699, 0.0009], ["Si", 0.3335, 0.1688, 0.999], ["Si", 0.496, 0.499, 0.9979], ["Si", 0.6628, 0.8356, 0.9996], ["Si", 0.5021, 0.0068, 0.9996], ["Si", 0.6694, 0.339, 0.9996], ["Si", 0.833, 0.6724, 0.0001], ["Si", 0.8334, 0.1701, 0.9985], ["C", 0.1666, 0.6694, 0.0136], ["C", 0.3351, 0.0043, 0.0138], ["C", 0.1669, 0.1681, 0.0139], ["C", 0.3341, 0.503, 0.0139], ["C", 0.4996, 0.8383, 0.0137], ["C", 0.4998, 0.3355, 0.0127], ["C", 0.6631, 0.6678, 0.0126], ["C", 0.8313, 0.0024, 0.0132], ["C", 0.6689, 0.1715, 0.0134], ["C", 0.8325, 0.5054, 0.0139], ["C", 0.0, 0.8375, 0.0136], ["C", 0.9982, 0.3365, 0.0134], ["Si", 0.1665, 0.667, 0.0549], ["Si", 0.334, 0.0011, 0.0549], ["Si", 0.1669, 0.1664, 0.0551], ["Si", 0.334, 0.5006, 0.0551], ["Si", 0.5002, 0.8346, 0.055], ["Si", 0.5, 0.3338, 0.0545], ["Si", 0.6657, 0.6664, 0.0545], ["Si", 0.8328, 0.0005, 0.0547], ["Si", 0.6672, 0.1675, 0.0547], ["Si", 0.833, 0.5009, 0.055], ["Si", 0.9999, 0.834, 0.055], ["Si", 0.999, 0.3337, 0.0549], ["C", 0.1667, 0.5, 0.0687], ["C", 0.3333, 0.8333, 0.0687], ["C", 0.1667, 1.0, 0.0687], ["C", 0.3333, 0.3333, 0.0687], ["C", 0.5, 0.6667, 0.0687], ["C", 0.5, 0.1667, 0.0687], ["C", 0.6667, 0.5, 0.0687], ["C", 0.8333, 0.8333, 0.0687], ["C", 0.6667, 1.0, 0.0687], ["C", 0.8333, 0.3333, 0.0687], ["C", 0.0, 0.6667, 0.0687], ["C", 0.0, 0.1667, 0.0687], ["Si", 0.1667, 0.5, 0.1102], ["Si", 0.3333, 0.8333, 0.1102], ["Si", 0.1667, 1.0, 0.1102], ["Si", 0.3333, 0.3333, 0.1102], ["Si", 0.5, 0.6667, 0.1102], ["Si", 0.5, 0.1667, 0.1102], ["Si", 0.6667, 0.5, 0.1102], ["Si", 0.8333, 0.8333, 0.1102], ["Si", 0.6667, 1.0, 0.1102], ["Si", 0.8333, 0.3333, 0.1102], ["Si", 0.0, 0.6667, 0.1102], ["Si", 0.0, 0.1667, 0.1102], ["C", 0.1667, 0.6667, 0.124], ["C", 0.3333, 0.0, 0.124], ["C", 0.1667, 0.1667, 0.124], ["C", 0.3333, 0.5, 0.124], ["C", 0.5, 0.8333, 0.124], ["C", 0.5, 0.3333, 0.124], ["C", 0.6667, 0.6667, 0.124], ["C", 0.8333, 0.0, 0.124], ["C", 0.6667, 0.1667, 0.124], ["C", 0.8333, 0.5, 0.124], ["C", 0.0, 0.8333, 0.124], ["C", 0.0, 0.3333, 0.124], ["Si", 0.1667, 0.6667, 0.1652], ["Si", 0.3333, 0.0, 0.1652], ["Si", 0.1667, 0.1667, 0.1652], ["Si", 0.3333, 0.5, 0.1652], ["Si", 0.5, 0.8333, 0.1652], ["Si", 0.5, 0.3333, 0.1652], ["Si", 0.6667, 0.6667, 0.1652], ["Si", 0.8333, 0.0, 0.1652], ["Si", 0.6667, 0.1667, 0.1652], ["Si", 0.8333, 0.5, 0.1652], ["Si", 0.0, 0.8333, 0.1652], ["Si", 0.0, 0.3333, 0.1652], ["C", 1.0, 0.5, 0.1789], ["C", 0.1667, 0.8333, 0.1789], ["C", 0.0, 0.0, 0.1789], ["C", 0.1667, 0.3333, 0.1789], ["C", 0.3333, 0.6667, 0.1789], ["C", 0.3333, 0.1667, 0.1789], ["C", 0.5, 0.5, 0.1789], ["C", 0.6667, 0.8333, 0.1789], ["C", 0.5, 1.0, 0.1789], ["C", 0.6667, 0.3333, 0.1789], ["C", 0.8333, 0.6667, 0.1789], ["C", 0.8333, 0.1667, 0.1789], ["Si", 1.0, 0.5, 0.2203], ["Si", 0.1667, 0.8333, 0.2203], ["Si", 0.0, 0.0, 0.2203], ["Si", 0.1667, 0.3333, 0.2203], ["Si", 0.3333, 0.6667, 0.2203], ["Si", 0.3333, 0.1667, 0.2203], ["Si", 0.5, 0.5, 0.2203], ["Si", 0.6667, 0.8333, 0.2203], ["Si", 0.5, 1.0, 0.2203], ["Si", 0.6667, 0.3333, 0.2203], ["Si", 0.8333, 0.6667, 0.2203], ["Si", 0.8333, 0.1667, 0.2203], ["C", 0.1667, 0.6667, 0.2341], ["C", 0.3333, 0.0, 0.2341], ["C", 0.1667, 0.1667, 0.2341], ["C", 0.3333, 0.5, 0.2341], ["C", 0.5, 0.8333, 0.2341], ["C", 0.5, 0.3333, 0.2341], ["C", 0.6667, 0.6667, 0.2341], ["C", 0.8333, 0.0, 0.2341], ["C", 0.6667, 0.1667, 0.2341], ["C", 0.8333, 0.5, 0.2341], ["C", 0.0, 0.8333, 0.2341], ["C", 0.0, 0.3333, 0.2341], ["H", 0.1667, 0.6667, 0.2575], ["H", 0.3333, 0.0, 0.2575], ["H", 0.1667, 0.1667, 0.2575], ["H", 0.3333, 0.5, 0.2575], ["H", 0.5, 0.8333, 0.2575], ["H", 0.5, 0.3333, 0.2575], ["H", 0.6667, 0.6667, 0.2575], ["H", 0.8333, 0.0, 0.2575], ["H", 0.6667, 0.1667, 0.2575], ["H", 0.8333, 0.5, 0.2575], ["H", 0.0, 0.8333, 0.2575], ["H", 0.0, 0.3333, 0.2575], ["O", 0.0783, 0.6735, 0.9138], ["O", 0.221, 0.2259, 0.914], ["Zr", 0.8313, 0.5261, 0.6665], ["O", 0.8531, 0.307, 0.8414], ["Zr", 0.4953, 0.2932, 0.6674], ["O", 0.4736, 0.2521, 0.8072], ["O", 0.6803, 0.3438, 0.9636], ["O", 0.3175, 0.314, 0.6811], ["O", 0.9921, 0.1855, 0.8633], ["O", 0.3999, 0.8662, 0.9146], ["O", 0.6225, 0.7493, 0.9117], ["Zr", 0.9763, 0.2076, 0.8189], ["O", 0.5549, 0.064, 0.8116], ["O", 0.1765, 0.9566, 0.9027], ["Zr", 0.175, 0.7521, 0.7705], ["O", 0.645, 0.468, 0.6862], ["O", 0.8346, 0.6577, 0.6349], ["O", 0.3684, 0.8254, 0.6838], ["O", 0.48, 0.4779, 0.6357], ["Zr", 0.4032, 0.3503, 0.8401], ["O", 0.9891, 0.0106, 0.9639], ["O", 0.7907, 0.4588, 0.801], ["Nb", 0.64, 0.2724, 0.7865], ["O", 0.4889, 0.1798, 0.9178], ["O", 0.6489, 0.6347, 0.7884], ["O", 0.3216, 0.1664, 0.6356], ["Nb", 0.9743, 0.3249, 0.665], ["O", 0.2402, 0.9284, 0.7936], ["O", 0.8117, 0.2221, 0.7874], ["Nb", 0.9369, 0.5242, 0.8342], ["O", 0.9745, 0.6166, 0.7513], ["Nb", 0.5404, 0.8718, 0.6611], ["Zr", 0.092, 0.0462, 0.8769], ["Nb", 0.6762, 0.5758, 0.8774], ["O", 0.6067, 0.866, 0.7455], ["O", 0.734, 0.1159, 0.8981], ["Zr", 0.4816, 0.9947, 0.7189], ["O", 0.6433, 0.9896, 0.6912], ["Zr", 0.3084, 0.9861, 0.9345], ["O", 0.5171, 0.6806, 0.6868], ["Zr", 0.4515, 0.3501, 0.9271], ["O", 0.7576, 0.6922, 0.7324], ["Zr", 0.3396, 0.5064, 0.6642], ["O", 0.0828, 0.6151, 0.8083], ["O", 0.649, 0.3914, 0.7557], ["Nb", 0.1404, 0.1367, 0.6646], ["O", 0.2692, 0.865, 0.7311], ["O", 0.6585, 0.3378, 0.636], ["O", 0.1438, 0.0009, 0.6881], ["O", 0.9798, 0.4816, 0.6359], ["Zr", 0.6736, 0.1878, 0.9351], ["Nb", 0.5917, 0.7027, 0.726], ["O", 0.5905, 0.8211, 0.809], ["O", 0.9399, 0.0214, 0.9109], ["Zr", 0.8157, 0.8352, 0.9338], ["O", 0.4615, 0.1285, 0.6933], ["O", 0.5771, 0.1064, 0.7557], ["O", 0.6726, 0.7173, 0.8548], ["O", 0.5105, 0.0213, 0.9634], ["O", 0.6543, 0.8309, 0.9635], ["O", 0.852, 0.1837, 0.6348], ["Zr", 0.1795, 0.8329, 0.6821], ["O", 0.9857, 0.5145, 0.9646], ["O", 0.2928, 0.8473, 0.8538], ["O", 0.161, 0.3253, 0.9666], ["O", 0.9762, 0.9298, 0.8449], ["O", 0.0569, 0.5107, 0.8661], ["Zr", 0.2182, 0.6958, 0.8854], ["O", 0.3615, 0.6697, 0.6353], ["O", 0.3338, 0.1659, 0.9627], ["O", 0.8425, 0.3471, 0.685], ["O", 0.3272, 0.6008, 0.9053], ["Nb", 0.0617, 0.1976, 0.9357], ["O", 0.8538, 0.0074, 0.8003], ["O", 0.1722, 0.27, 0.8155], ["O", 0.1773, 0.8514, 0.9651], ["Nb", 0.8045, 0.5981, 0.7655], ["O", 0.664, 0.8411, 0.6349], ["Nb", 0.4575, 0.737, 0.9301], ["O", 0.5114, 0.9923, 0.6346], ["O", 0.0176, 0.0173, 0.6341], ["O", 0.0083, 0.1767, 0.6826], ["O", 0.8379, 0.6877, 0.9637], ["O", 0.3469, 0.6748, 0.9652], ["Zr", 0.8036, 0.8082, 0.8192], ["O", 0.6577, 0.4853, 0.917], ["O", 0.8762, 0.6376, 0.8521], ["O", 0.9196, 0.7531, 0.7916], ["Zr", 0.3566, 0.0156, 0.8276], ["O", 0.1671, 0.334, 0.6349], ["O", 0.4495, 0.5633, 0.7478], ["Zr", 0.8865, 0.5649, 0.9325], ["O", 0.818, 0.3749, 0.9093], ["O", 0.03, 0.3236, 0.914], ["Nb", 0.465, 0.6428, 0.7909], ["O", 0.2908, 0.1399, 0.8534], ["O", 0.3915, 0.5219, 0.8218], ["Nb", 0.8922, 0.2783, 0.8825], ["O", 0.8314, 0.1703, 0.9621], ["O", 0.1744, 0.8346, 0.6377], ["O", 0.9972, 0.6673, 0.6897], ["O", 0.1548, 0.4737, 0.6808], ["O", 0.6204, 0.4282, 0.8492], ["O", 0.3316, 0.7002, 0.7771], ["Zr", 0.6675, 0.0069, 0.7837], ["O", 0.8552, 0.72, 0.9051], ["O", 0.4798, 0.4843, 0.9621], ["O", 0.4496, 0.4359, 0.8836]]}, "structure_after_r2scan": {"lattice_angstrom": [[9.228, 5.328, 0.0], [-9.228, 5.328, 0.0], [0.0, 0.0, 45.714]], "sites_fractional": [["Si", 0.9968, 0.4967, 0.5998], ["Si", 0.1669, 0.8319, 0.602], ["Si", 0.0009, 0.0001, 0.5986], ["Si", 0.1659, 0.3324, 0.5986], ["Si", 0.3372, 0.6668, 0.5995], ["Si", 0.3303, 0.1647, 0.5994], ["Si", 0.4974, 0.4954, 0.6001], ["Si", 0.6671, 0.8327, 0.5991], ["Si", 0.5015, 0.9993, 0.5988], ["Si", 0.665, 0.3328, 0.5997], ["Si", 0.8333, 0.6656, 0.5998], ["Si", 0.8358, 0.1677, 0.5995], ["C", 0.1669, 0.6653, 0.5876], ["C", 0.3329, 0.9985, 0.5868], ["C", 0.1667, 0.1667, 0.5851], ["C", 0.3333, 0.4991, 0.5857], ["C", 0.5008, 0.8331, 0.5852], ["C", 0.4983, 0.3306, 0.5859], ["C", 0.6652, 0.6645, 0.5866], ["C", 0.8335, 0.9995, 0.5859], ["C", 0.6677, 0.1671, 0.5863], ["C", 0.8322, 0.4986, 0.5858], ["C", 0.0012, 0.8326, 0.5865], ["C", 0.0007, 0.3336, 0.5853], ["Si", 0.1665, 0.6664, 0.5452], ["Si", 0.3329, 0.9995, 0.5449], ["Si", 0.1668, 0.1668, 0.5441], ["Si", 0.3333, 0.4998, 0.5444], ["Si", 0.5, 0.8331, 0.5442], ["Si", 0.4996, 0.3328, 0.5445], ["Si", 0.6661, 0.666, 0.5448], ["Si", 0.8332, 0.9999, 0.5445], ["Si", 0.6669, 0.167, 0.5446], ["Si", 0.833, 0.4995, 0.5446], ["Si", 0.0005, 0.833, 0.5449], ["Si", 0.0001, 0.3335, 0.5443], ["C", 0.1667, 0.5, 0.5307], ["C", 0.3333, 0.8333, 0.5307], ["C", 0.1667, 1.0, 0.5307], ["C", 0.3333, 0.3333, 0.5307], ["C", 0.5, 0.6667, 0.5307], ["C", 0.5, 0.1667, 0.5307], ["C", 0.6667, 0.5, 0.5307], ["C", 0.8333, 0.8333, 0.5307], ["C", 0.6667, 1.0, 0.5307], ["C", 0.8333, 0.3333, 0.5307], ["C", 0.0, 0.6667, 0.5307], ["C", 0.0, 0.1667, 0.5307], ["Si", 0.1667, 0.5, 0.4893], ["Si", 0.3333, 0.8333, 0.4893], ["Si", 0.1667, 1.0, 0.4893], ["Si", 0.3333, 0.3333, 0.4893], ["Si", 0.5, 0.6667, 0.4893], ["Si", 0.5, 0.1667, 0.4893], ["Si", 0.6667, 0.5, 0.4893], ["Si", 0.8333, 0.8333, 0.4893], ["Si", 0.6667, 1.0, 0.4893], ["Si", 0.8333, 0.3333, 0.4893], ["Si", 0.0, 0.6667, 0.4893], ["Si", 0.0, 0.1667, 0.4893], ["C", 0.1667, 0.6667, 0.4755], ["C", 0.3333, 0.0, 0.4755], ["C", 0.1667, 0.1667, 0.4755], ["C", 0.3333, 0.5, 0.4755], ["C", 0.5, 0.8333, 0.4755], ["C", 0.5, 0.3333, 0.4755], ["C", 0.6667, 0.6667, 0.4755], ["C", 0.8333, 0.0, 0.4755], ["C", 0.6667, 0.1667, 0.4755], ["C", 0.8333, 0.5, 0.4755], ["C", 0.0, 0.8333, 0.4755], ["C", 0.0, 0.3333, 0.4755], ["Si", 0.1667, 0.6667, 0.4342], ["Si", 0.3333, 0.0, 0.4342], ["Si", 0.1667, 0.1667, 0.4342], ["Si", 0.3333, 0.5, 0.4342], ["Si", 0.5, 0.8333, 0.4342], ["Si", 0.5, 0.3333, 0.4342], ["Si", 0.6667, 0.6667, 0.4342], ["Si", 0.8333, 0.0, 0.4342], ["Si", 0.6667, 0.1667, 0.4342], ["Si", 0.8333, 0.5, 0.4342], ["Si", 0.0, 0.8333, 0.4342], ["Si", 0.0, 0.3333, 0.4342], ["C", 1.0, 0.5, 0.4206], ["C", 0.1667, 0.8333, 0.4206], ["C", 0.0, 0.0, 0.4206], ["C", 0.1667, 0.3333, 0.4206], ["C", 0.3333, 0.6667, 0.4206], ["C", 0.3333, 0.1667, 0.4206], ["C", 0.5, 0.5, 0.4206], ["C", 0.6667, 0.8333, 0.4206], ["C", 0.5, 1.0, 0.4206], ["C", 0.6667, 0.3333, 0.4206], ["C", 0.8333, 0.6667, 0.4206], ["C", 0.8333, 0.1667, 0.4206], ["Si", 1.0, 0.5, 0.3792], ["Si", 0.1667, 0.8333, 0.3792], ["Si", 0.0, 0.0, 0.3792], ["Si", 0.1667, 0.3333, 0.3792], ["Si", 0.3333, 0.6667, 0.3792], ["Si", 0.3333, 0.1667, 0.3792], ["Si", 0.5, 0.5, 0.3792], ["Si", 0.6667, 0.8333, 0.3792], ["Si", 0.5, 1.0, 0.3792], ["Si", 0.6667, 0.3333, 0.3792], ["Si", 0.8333, 0.6667, 0.3792], ["Si", 0.8333, 0.1667, 0.3792], ["C", 0.1667, 0.6667, 0.3654], ["C", 0.3333, 0.0, 0.3654], ["C", 0.1667, 0.1667, 0.3654], ["C", 0.3333, 0.5, 0.3654], ["C", 0.5, 0.8333, 0.3654], ["C", 0.5, 0.3333, 0.3654], ["C", 0.6667, 0.6667, 0.3654], ["C", 0.8333, 0.0, 0.3654], ["C", 0.6667, 0.1667, 0.3654], ["C", 0.8333, 0.5, 0.3654], ["C", 0.0, 0.8333, 0.3654], ["C", 0.0, 0.3333, 0.3654], ["H", 0.1667, 0.6667, 0.342], ["H", 0.3333, 0.0, 0.342], ["H", 0.1667, 0.1667, 0.342], ["H", 0.3333, 0.5, 0.342], ["H", 0.5, 0.8333, 0.342], ["H", 0.5, 0.3333, 0.342], ["H", 0.6667, 0.6667, 0.342], ["H", 0.8333, 0.0, 0.342], ["H", 0.6667, 0.1667, 0.342], ["H", 0.8333, 0.5, 0.342], ["H", 0.0, 0.8333, 0.342], ["H", 0.0, 0.3333, 0.342], ["Si", 0.9979, 0.5017, 0.9995], ["Si", 0.1683, 0.8346, 0.0003], ["Si", 0.9994, 0.0012, 0.0006], ["Si", 0.1664, 0.3331, 0.002], ["Si", 0.3332, 0.666, 0.0011], ["Si", 0.3342, 0.1652, 0.9992], ["Si", 0.497, 0.4964, 0.9979], ["Si", 0.6631, 0.8325, 0.9994], ["Si", 0.502, 0.003, 0.0001], ["Si", 0.6678, 0.3352, 0.9994], ["Si", 0.8337, 0.6688, 0.0], ["Si", 0.8331, 0.167, 0.9994], ["C", 0.1664, 0.6665, 0.0135], ["C", 0.3348, 0.0009, 0.0139], ["C", 0.1676, 0.1657, 0.0139], ["C", 0.3342, 0.4997, 0.0138], ["C", 0.4998, 0.8349, 0.0136], ["C", 0.4998, 0.333, 0.0127], ["C", 0.6641, 0.6654, 0.0124], ["C", 0.8313, 0.9993, 0.0133], ["C", 0.6682, 0.1689, 0.0136], ["C", 0.8319, 0.5018, 0.0137], ["C", 0.0004, 0.8346, 0.0135], ["C", 0.999, 0.3342, 0.0134], ["Si", 0.1665, 0.6665, 0.0549], ["Si", 0.3338, 0.0004, 0.055], ["Si", 0.167, 0.166, 0.0551], ["Si", 0.3339, 0.4999, 0.0551], ["Si", 0.5001, 0.8339, 0.055], ["Si", 0.5, 0.3333, 0.0545], ["Si", 0.6658, 0.6659, 0.0544], ["Si", 0.8326, 0.9997, 0.0548], ["Si", 0.6669, 0.1672, 0.0549], ["Si", 0.8327, 0.5002, 0.0549], ["Si", 0.0, 0.8335, 0.055], ["Si", 0.9993, 0.3334, 0.0549], ["C", 0.1667, 0.5, 0.0687], ["C", 0.3333, 0.8333, 0.0687], ["C", 0.1667, 1.0, 0.0687], ["C", 0.3333, 0.3333, 0.0687], ["C", 0.5, 0.6667, 0.0687], ["C", 0.5, 0.1667, 0.0687], ["C", 0.6667, 0.5, 0.0687], ["C", 0.8333, 0.8333, 0.0687], ["C", 0.6667, 1.0, 0.0687], ["C", 0.8333, 0.3333, 0.0687], ["C", 0.0, 0.6667, 0.0687], ["C", 0.0, 0.1667, 0.0687], ["Si", 0.1667, 0.5, 0.1102], ["Si", 0.3333, 0.8333, 0.1102], ["Si", 0.1667, 1.0, 0.1102], ["Si", 0.3333, 0.3333, 0.1102], ["Si", 0.5, 0.6667, 0.1102], ["Si", 0.5, 0.1667, 0.1102], ["Si", 0.6667, 0.5, 0.1102], ["Si", 0.8333, 0.8333, 0.1102], ["Si", 0.6667, 1.0, 0.1102], ["Si", 0.8333, 0.3333, 0.1102], ["Si", 0.0, 0.6667, 0.1102], ["Si", 0.0, 0.1667, 0.1102], ["C", 0.1667, 0.6667, 0.124], ["C", 0.3333, 0.0, 0.124], ["C", 0.1667, 0.1667, 0.124], ["C", 0.3333, 0.5, 0.124], ["C", 0.5, 0.8333, 0.124], ["C", 0.5, 0.3333, 0.124], ["C", 0.6667, 0.6667, 0.124], ["C", 0.8333, 0.0, 0.124], ["C", 0.6667, 0.1667, 0.124], ["C", 0.8333, 0.5, 0.124], ["C", 0.0, 0.8333, 0.124], ["C", 0.0, 0.3333, 0.124], ["Si", 0.1667, 0.6667, 0.1652], ["Si", 0.3333, 0.0, 0.1652], ["Si", 0.1667, 0.1667, 0.1652], ["Si", 0.3333, 0.5, 0.1652], ["Si", 0.5, 0.8333, 0.1652], ["Si", 0.5, 0.3333, 0.1652], ["Si", 0.6667, 0.6667, 0.1652], ["Si", 0.8333, 0.0, 0.1652], ["Si", 0.6667, 0.1667, 0.1652], ["Si", 0.8333, 0.5, 0.1652], ["Si", 0.0, 0.8333, 0.1652], ["Si", 0.0, 0.3333, 0.1652], ["C", 1.0, 0.5, 0.1789], ["C", 0.1667, 0.8333, 0.1789], ["C", 0.0, 0.0, 0.1789], ["C", 0.1667, 0.3333, 0.1789], ["C", 0.3333, 0.6667, 0.1789], ["C", 0.3333, 0.1667, 0.1789], ["C", 0.5, 0.5, 0.1789], ["C", 0.6667, 0.8333, 0.1789], ["C", 0.5, 1.0, 0.1789], ["C", 0.6667, 0.3333, 0.1789], ["C", 0.8333, 0.6667, 0.1789], ["C", 0.8333, 0.1667, 0.1789], ["Si", 1.0, 0.5, 0.2203], ["Si", 0.1667, 0.8333, 0.2203], ["Si", 0.0, 0.0, 0.2203], ["Si", 0.1667, 0.3333, 0.2203], ["Si", 0.3333, 0.6667, 0.2203], ["Si", 0.3333, 0.1667, 0.2203], ["Si", 0.5, 0.5, 0.2203], ["Si", 0.6667, 0.8333, 0.2203], ["Si", 0.5, 1.0, 0.2203], ["Si", 0.6667, 0.3333, 0.2203], ["Si", 0.8333, 0.6667, 0.2203], ["Si", 0.8333, 0.1667, 0.2203], ["C", 0.1667, 0.6667, 0.2341], ["C", 0.3333, 0.0, 0.2341], ["C", 0.1667, 0.1667, 0.2341], ["C", 0.3333, 0.5, 0.2341], ["C", 0.5, 0.8333, 0.2341], ["C", 0.5, 0.3333, 0.2341], ["C", 0.6667, 0.6667, 0.2341], ["C", 0.8333, 0.0, 0.2341], ["C", 0.6667, 0.1667, 0.2341], ["C", 0.8333, 0.5, 0.2341], ["C", 0.0, 0.8333, 0.2341], ["C", 0.0, 0.3333, 0.2341], ["H", 0.1667, 0.6667, 0.2575], ["H", 0.3333, 0.0, 0.2575], ["H", 0.1667, 0.1667, 0.2575], ["H", 0.3333, 0.5, 0.2575], ["H", 0.5, 0.8333, 0.2575], ["H", 0.5, 0.3333, 0.2575], ["H", 0.6667, 0.6667, 0.2575], ["H", 0.8333, 0.0, 0.2575], ["H", 0.6667, 0.1667, 0.2575], ["H", 0.8333, 0.5, 0.2575], ["H", 0.0, 0.8333, 0.2575], ["H", 0.0, 0.3333, 0.2575], ["O", 0.0868, 0.6579, 0.9125], ["O", 0.2408, 0.2121, 0.9142], ["Zr", 0.8299, 0.5242, 0.6658], ["O", 0.8595, 0.294, 0.8429], ["Zr", 0.4934, 0.2937, 0.6668], ["O", 0.4811, 0.2441, 0.81], ["O", 0.671, 0.3353, 0.963], ["O", 0.316, 0.3135, 0.681], ["O", 0.989, 0.1588, 0.8618], ["O", 0.4094, 0.8493, 0.9158], ["O", 0.6227, 0.7141, 0.9127], ["Zr", 0.9861, 0.2038, 0.819], ["O", 0.5635, 0.0589, 0.8117], ["O", 0.1905, 0.9388, 0.9016], ["Zr", 0.1781, 0.7464, 0.7711], ["O", 0.6434, 0.4678, 0.6858], ["O", 0.8339, 0.658, 0.6351], ["O", 0.3672, 0.8275, 0.6837], ["O", 0.4785, 0.4761, 0.6357], ["Zr", 0.3971, 0.3437, 0.8401], ["O", 0.9929, 0.0056, 0.9642], ["O", 0.7942, 0.4458, 0.8034], ["Nb", 0.6459, 0.263, 0.7885], ["O", 0.4963, 0.1674, 0.9177], ["O", 0.6543, 0.6315, 0.7886], ["O", 0.3194, 0.1651, 0.6357], ["Nb", 0.9733, 0.3231, 0.6648], ["O", 0.2486, 0.9236, 0.7942], ["O", 0.8186, 0.2154, 0.7883], ["Nb", 0.9469, 0.5117, 0.8361], ["O", 0.9754, 0.6006, 0.7521], ["Nb", 0.5395, 0.8716, 0.6611], ["Zr", 0.0942, 0.0177, 0.8767], ["Nb", 0.6738, 0.5799, 0.8776], ["O", 0.6215, 0.8538, 0.7467], ["O", 0.7399, 0.0992, 0.8995], ["Zr", 0.4776, 0.9953, 0.7187], ["O", 0.639, 0.9874, 0.6919], ["Zr", 0.3183, 0.9758, 0.935], ["O", 0.5136, 0.6775, 0.6876], ["Zr", 0.4708, 0.3426, 0.9282], ["O", 0.7609, 0.6763, 0.7326], ["Zr", 0.3386, 0.5062, 0.6642], ["O", 0.087, 0.6131, 0.8092], ["O", 0.6522, 0.3804, 0.7575], ["Nb", 0.1386, 0.1352, 0.6644], ["O", 0.2656, 0.8618, 0.7313], ["O", 0.6567, 0.3364, 0.636], ["O", 0.1435, 0.9998, 0.6879], ["O", 0.9784, 0.4801, 0.6359], ["Zr", 0.6815, 0.1788, 0.936], ["Nb", 0.5963, 0.6914, 0.726], ["O", 0.599, 0.819, 0.8096], ["O", 0.9545, 0.0127, 0.911], ["Zr", 0.8208, 0.8282, 0.9345], ["O", 0.4603, 0.1319, 0.6941], ["O", 0.5819, 0.0956, 0.7563], ["O", 0.7072, 0.7456, 0.8577], ["O", 0.5107, 0.0156, 0.9638], ["O", 0.6548, 0.8257, 0.963], ["O", 0.8509, 0.1824, 0.635], ["Zr", 0.1753, 0.829, 0.6819], ["O", 0.9839, 0.5071, 0.9645], ["O", 0.3072, 0.8399, 0.8538], ["O", 0.1645, 0.3199, 0.9663], ["O", 0.9949, 0.9039, 0.8432], ["O", 0.0753, 0.4969, 0.8651], ["Zr", 0.2318, 0.6854, 0.8851], ["O", 0.3615, 0.6704, 0.6356], ["O", 0.3374, 0.1591, 0.9629], ["O", 0.842, 0.346, 0.685], ["O", 0.3304, 0.5826, 0.9057], ["Nb", 0.0845, 0.1868, 0.9355], ["O", 0.8653, 0.0039, 0.8007], ["O", 0.1856, 0.2687, 0.8166], ["O", 0.1781, 0.8452, 0.9648], ["Nb", 0.8075, 0.5868, 0.7659], ["O", 0.6628, 0.841, 0.6351], ["Nb", 0.4597, 0.7144, 0.9313], ["O", 0.5103, 0.9926, 0.635], ["O", 0.0151, 0.0153, 0.6343], ["O", 0.0078, 0.1761, 0.6829], ["O", 0.8403, 0.6808, 0.9635], ["O", 0.3451, 0.666, 0.9654], ["Zr", 0.8118, 0.8047, 0.8188], ["O", 0.675, 0.4738, 0.9144], ["O", 0.8699, 0.5976, 0.8584], ["O", 0.924, 0.7411, 0.7917], ["Zr", 0.3631, 0.0087, 0.8285], ["O", 0.1644, 0.3319, 0.6352], ["O", 0.454, 0.5549, 0.7481], ["Zr", 0.8957, 0.5604, 0.9313], ["O", 0.8345, 0.3614, 0.9103], ["O", 0.0448, 0.3045, 0.9125], ["Nb", 0.4723, 0.6415, 0.791], ["O", 0.2934, 0.1305, 0.8539], ["O", 0.3938, 0.5254, 0.8221], ["Nb", 0.8985, 0.2586, 0.8836], ["O", 0.8276, 0.1647, 0.9633], ["O", 0.1714, 0.832, 0.6378], ["O", 0.9927, 0.6644, 0.6899], ["O", 0.1538, 0.4749, 0.6805], ["O", 0.614, 0.4712, 0.8429], ["O", 0.3398, 0.7012, 0.7767], ["Zr", 0.675, 0.0004, 0.7835], ["O", 0.8697, 0.7228, 0.9062], ["O", 0.4857, 0.483, 0.9617], ["O", 0.4581, 0.4256, 0.8849]]}, "definitions": "The barrier for holes is the channel's valence edge less the insulator's, and that for electrons is the insulator's conduction edge less the channel's. By our own rule, the glass's valence edge passes over one filled level for every 20 anions, which in oxides usually puts it 0.2 to 0.7 eV under the highest, and with nitrogen can put it further. Its conduction edge passes over up to as many empty levels that are spread over fewer than ten atoms.", "run_times": ["r²SCAN and HSE06 on the channel's crystal (8 atoms): 8 s on 16 vCPUs (Intel Xeon).", "melt, quench and vibrations of the glass with PET-MAD, 6 runs (96 atoms): 1,374 to 2,342 s each on 4 vCPUs (AMD EPYC).", "r²SCAN relaxation of the glass in the DFT code, 6 runs (96 atoms): 196 to 757 s each on 16 vCPUs (Intel Xeon).", "levels of the glass in the DFT code, once with HSE06 and twice with dielectric-dependent PBE0, 6 runs (96 atoms): 239 to 352 s each on 16 vCPUs (AMD EPYC, Intel Xeon).", "melt and quench of the insulator on the channel with PET-MAD, 10 runs (276 atoms): 1,049 to 2,522 s each on 16 vCPUs (AMD EPYC, Intel Xeon).", "r²SCAN relaxation of the stack in the DFT code, 10 runs (372 atoms): 208 to 604 s each on 16 vCPUs (Intel Xeon)."]}